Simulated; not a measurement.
{"formula": "HfCoCuAl", "space_group": "F-43m", "property": "magnetic ground state among collinear orders", "method": {"name": "r²SCAN", "program": "dft", "known_error": "On metals of V to Ni other than oxides and halides in our tests, it told rightly whether a magnet has a net moment or is an antiferromagnet in 82 of 96, made strong magnets' net moments 14% too large on average, and gave moments to 13 of 22 that have no magnetic order. Its competing phases and elements may have used any of our builds. Put on one zero, their energies agreed within 0.13 meV per atom in nine of ten, but about one magnetic run in fifty ended in another state."}, "notes": ["The moments are spins alone, and a site's is that within a sphere whose radius is about 0.4 of its atom's shortest bond.", "The values with spin–orbit coupling rest on a further run, with no atom moved and the spins started along c. All the others leave it out.", "r²SCAN puts the magnetic metals Cr, Fe and Co too low in energy beside many of their compounds, so one that has been made can seem unstable, most of all where that element is among its competing phases.", "Plain r²SCAN's moments in the antiferromagnetic metals that we tested were about right where the measured ones are large, but 1 to 2 μB too high where those are about 2 μB or less. Plain r²SCAN also gives moments, small or large, to many metals that have no magnetic order."], "caution": "Some of these results are doubtful; see the notes after them.", "structure": {"cell": {"a": 6.116}, "sites": [["Hf", "4a", 0, 0, 0], ["Co", "4c", 0.25, 0.25, 0.25], ["Cu", "4d", 0.75, 0.75, 0.75], ["Al", "4b", 0.5, 0.5, 0.5]], "relaxed_in": "r²SCAN", "starting_structure": "a calculated one from the Open Quantum Materials Database"}, "values": {"magnetic_order": "antiferromagnetic", "kind_of_order_is_decided_in_this_method": true, "net_moment_μB_per_formula_unit": 0.0, "site_moments_μB": {"Hf": [0.04, -0.04], "Co": [1.38, -1.38]}, "with_spin_orbit": {"sizes_of_spin_moments_μB": {"Co": 1.38}}, "without_it_on_the_same_k_points": {"sizes_of_spin_moments_μB": {"Co": 1.38}}, "list_of_orders": [{"order": "the ground state's order (spins opposed in half of the Co–Co pairs at 4.33 Å and all at 6.12 Å)", "energy_meV_per_magnetic_atom": -65}, {"order": "spins opposed in 2/3 of the Co–Co pairs at 4.33 Å and 1/3 at 6.12 Å", "energy_meV_per_magnetic_atom": -36}, {"order": "spins opposed in 2/3 of the Co–Co pairs at 4.33 Å and none at 6.12 Å", "energy_meV_per_magnetic_atom": -25}, {"order": "parallel spins", "energy_meV_per_magnetic_atom": 0}]}, "ground_state": {"method": "r²SCAN", "program": "dft", "energy_above_hull_meV_per_atom": 57}, "notes_on_the_results": {"notes": ["By their coarse meshes of k-points, the list's energies can be several meV off.", "Spins are opposed in half of the Co–Co pairs at 4.32 Å and in all at 6.12 Å. The spins form alternating (111) layers, 3.5 Å apart.", "This is the lowest state found from five collinear starts. The list's distances and energies, per Co, are from rougher runs with fewer k-points, on the structure relaxed from parallel spins. With the two compared states relaxed and with the full k-points, this state lies 63 meV per Co below parallel spins. The list leaves out the state without moments, which lies at +168.", "In its magnetic order, a distortion strains the crystal by up to 0.3% and shifts atoms by up to 0.02 Å, which is averaged out in the structure that is given."]}}